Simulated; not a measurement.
{"formula": "SrCu2GeS4", "space_group": "P3_221", "property": "point defect", "of": {"defect": "F on S's site", "site": ["S", "6c", 0.0371, 0.5277, 0.948]}, "method": {"name": "HSE06 supercell at one k-point, with the atoms held where r²SCAN left them after a search in PBEsol, and corrected for its size", "program": "VASP 6.6.1, with our DFT code for the band gap and the permittivities, and pydefect 0.10.1 for the correction", "known_error": "Twenty donors' levels were 0.13 eV from measured ones on average, but the eight deeper than 0.1 eV were 0.3 off and the worst 1.2."}, "notes": ["Only the nearest neighbours are listed, so longer bonds may be left out.", "The remaining notes are on the crystal's structure and ground state.", "r²SCAN puts Cu's and Ag's filled d levels too high, so such a compound's gap is typically 0.6 to 1.1 eV too narrow, and can close."], "structure": {"cell": {"a": 6.138, "c": 15.208}, "sites": [["Sr", "3a", 0.4454, 0, "2/3"], ["Cu", "6c", 0.0752, 0.4237, 0.5782], ["Ge", "3b", 0.2854, 0, "1/6"], ["S", "6c", 0.0371, 0.5277, 0.948], ["S", "6c", 0.1022, 0.7674, 0.5022]], "relaxed_in": "r²SCAN", "starting_structure": "a measured one from the Crystallography Open Database"}, "values": {"host_band_gap_eV": 2.39, "stable_charges": [1, -1], "transition_levels": [{"charges": "+1/-1", "above_valence_band_eV": 1.15, "below_conduction_band_eV": 1.23}]}, "ground_state": {"method": "r²SCAN", "program": "our DFT code", "energy_above_hull_meV_per_atom": 0, "magnetic_order": "none"}, "notes_on_the_results": {"notes": ["Charges from +1 to −1 were calculated, in a supercell of 72 atoms whose images lie 10.6 Å apart. There, at one mean-value k-point, away from Γ, VASP relaxed 14 defect structures with PBEsol, and then, with r²SCAN, the best at each charge that the defect held. A relaxation stops, often at its first step in the second functional, once it is predicted to gain under 4 meV more in the first or 8 meV in the second, and that gain is counted. One that runs out of steps may have up to 50 meV left. The size correction (after Kumagai and Oba) uses a static permittivity of 10.7 to 11.0 by axis. Of three sites it is on the one that is lowest at a charge of +1, by 0.05 and 0.15 eV in PBEsol. Its other charges were started only there, and on another site its levels may differ. Of the four sites that S has, only three were calculated.", "VASP then ran HSE06 on four of the defect's structures and on the perfect cell, with the atoms held. Those are the states that were stable in r²SCAN or might become so, and the hybrid hasn't tested any other charge. The valence-band top is the perfect cell's highest level, moved by r²SCAN's step from its k-point to the true top, and the gap of 2.4 eV is HSE06's by our DFT code.", "As the Fermi level rises through the gap, the defect's charge goes from +1 to −1. (+1/−1) lies 1.15 eV above the valence-band top and 1.23 eV below the conduction-band bottom. It takes more than one electron at once (negative U), and there the charge 0 lies 0.45 eV higher.", "Counting from the valence-band top, the study from r²SCAN's energies, in the same gap, has (+1/−1) at 1.06 eV.", "At a charge of +1, it has 1 Ge at 1.85 Å and 1 Sr at 2.70 Å, where S had 1 Ge at 2.23 Å, 2 Cu at 2.29 to 2.34 Å and 2 Sr at 3.15 to 3.20 Å (of which 1 Sr is now 3.94 Å away and 2 Cu are now 3.04 to 3.11 Å away), and lies 0.8 Å off the site. At a charge of −1, it has 1 Cu at 2.02 Å and 1 Sr at 2.27 Å, where S had 1 Ge at 2.23 Å, 2 Cu at 2.29 to 2.34 Å and 2 Sr at 3.15 to 3.20 Å (of which 1 Sr is now 4.30 Å away, 1 Cu is now 3.40 Å away and 1 Ge is now 3.07 Å away), and lies 1.5 Å off the site.", "The remaining notes are on the crystal's structure and ground state.", "The crystal's relaxation began in space group P3_2 with 24 atoms in the primitive cell, and ended within 0.03 Å of the higher symmetry of space group P3_221.", "An estimate puts this formula's other structure higher. It rests on a stored DFT result in ABINIT's r²SCAN, shifted by a fit to the scale of our DFT code's r²SCAN. Only the shift depends on a structure that a learned potential relaxed."]}, "run_times": {"this_property": ["Our DFT code, r²SCAN single point, 2 runs (24 atoms): 23 s (72 k-points) and 28 s (32 k-points) on 4 vCPUs.", "Our DFT code, HSE06 single point with band energies (24 atoms, 32 k-points, bands at 4 k-points): 4.4 min on 16 vCPUs (AMD EPYC).", "Our DFT code, r²SCAN single point with band energies (24 atoms, 50 k-points, bands at 4 k-points): 16 s on 16 vCPUs (AMD EPYC).", "Our DFT code, r²SCAN DFPT Γ-point phonons, permittivity and Born charges with their ground state (24 atoms, 36 k-points, further k-points of its own for the field's response): 4.0 min on 16 vCPUs (Intel Xeon).", "pydefect, finite-size charge corrections, 18 runs: 2 to 4 s each on 4 vCPUs, summing to 46 s.", "Its runs, timed or not, include those on the perfect crystal, and the semilocal search for the defect's structures."]}}